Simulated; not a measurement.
{"material": "amorphous SiO₂/largely crystalline HfO₂ with an oxide layer of 50% Cs and 50% Tl", "family": "dipole layers between amorphous silica and largely crystalline hafnia", "design": {"dopant": "Tl", "codopant": "Cs", "share": 50}, "added_cations_1e14_per_cm2": {"Cs": 3.63, "Tl": 3.63}, "method": "Learned potentials made this structure. NEP89 quenched the two films, and PET-MAD relaxed them, and then, with every mass set to 25 u, melted the middle of the stack at 5000 K, held it at 3200 K for 4.5 ps, cooled it to 1400 K in 9 ps and then to 100 K, and relaxed it. r²SCAN at 500 eV (PAW, Γ point, dipole correction) then relaxed it for up to 12 steps, towards 0.12 eV/Å. Atoms tagged 0 stayed where the potentials put them, and those tagged 2 moved as one body. The undoped stacks' and crystalline oxides' values were calculated beforehand in the DFT code, with the same PAW files. A threshold shift is the vacuum step of a blank, which is the same stack with a layer of HfO₂, less this stack's.", "check_against_measurements": "This method missed its check: for six elements, differences between mean shifts were 0.32 V off, where 0.25 was allowed and predicting no change gives 0.44. That supports a large change's direction, and not its size. The other quantities are unchecked. No measured shift was compared for Cs. No measured shift was compared for Tl.", "limits": "There is no silicon channel, gate metal or fixed charge, and the layer was put at the interface by hand. The potentials have no explicit long-range electrostatics. PET-MAD's energies favour large dipoles more than r²SCAN's do, so it probably exaggerates differences between layers. The slab's free faces can set its gap. The melt's height is fixed by an assumed volume for each oxide, which the added thickness mostly repeats.", "note": "This is one small glass. Its step scatters from glass to glass by 0.6 to 1.2 V, depending on the layer, so only the mean of many is a prediction. A state's shares are as the DFT code divides it among the atoms, and another division would give other shares.", "zero_of_the_shifts": "The blank only adds HfO₂ to HfO₂, which should shift nothing, yet its vacuum step lies 0.26 ± 0.05 V from that of the stack with no layer, for an unknown cause. So the zero of these shifts is unsure by about that much, and those from the blank were mostly more negative than the measured ones.", "threshold_shift_of_all_cells_V": {"mean": -1.722, "standard_error": 0.103, "cells": 122, "mean_from_the_stack_with_no_layer": -1.457}, "r2SCAN": {"vacuum_step_hafnia_less_silica_eV": -0.312, "slab_gap_eV": 2.8, "highest_filled_state_shares": {"Si": 0.0, "O": 0.56, "Hf": 0.03, "Tl": 0.39, "Cs": 0.02}, "lowest_empty_state_shares": {"Si": 0.01, "O": 0.29, "Hf": 0.11, "Tl": 0.52, "Cs": 0.07}, "threshold_shift_V": -1.304, "largest_force_left_eV_per_angstrom": 0.068, "dopants": {"Cs": {"effective_coordination_number": 5.45, "oxygen_bond_angstrom": 3.128, "share_of_its_oxygens_on_Si": 0.56, "share_of_its_oxygens_on_Hf": 0.44}, "Tl": {"effective_coordination_number": 2.24, "oxygen_bond_angstrom": 2.358, "share_of_its_oxygens_on_Si": 0.0, "share_of_its_oxygens_on_Hf": 1.0}}, "Si_O_Si_bridges": 47, "oxygens_on_one_Si": 2, "O_O_bonds": 0}, "structure_from_the_learned_potentials": {"cell_angstrom": [10.5, 10.5, 30.0], "elements": "Si O Si O O O O O O Si O O O O Si Si O Si O Si O O O O Si O Si Si O O Si O O Si Si Si O O O Si O Si O O O Si Si Si Si O O O O O O O O O O O Si Si O O Si O O Si O O O O Hf O O O O O O O O O O O Hf Hf Hf O Hf O O O O O Hf Hf O O Hf O Hf O O O Hf O O O O Hf Hf O O Hf O O O O Hf Hf O O Hf Hf O O Hf O O Hf O O O Hf Hf O O O Hf O Hf O Hf O Tl Tl Tl O Cs O O Cs Cs Tl Cs O", "tags": "111010101100101011100001100001100000100110101101111001101110001000011100111121222112111212221112212122221211222122212111211211122111122112212222111111111111", "positions_angstrom": [[3.963, 10.084, 12.607], [2.003, 2.647, 10.46], [1.776, 8.719, 10.859], [9.895, 1.526, 6.291], [6.108, 3.022, 12.488], [2.95, 8.216, 5.568], [0.858, 2.338, 12.789], [3.954, 6.67, 8.993], [8.755, 2.541, 12.334], [10.048, 1.459, 12.203], [7.539, 0.433, 5.522], [5.524, 9.154, 5.493], [1.552, 7.348, 11.744], [8.316, 4.594, 7.934], [6.57, 8.918, 10.914], [4.426, 3.384, 8.816], [3.969, 9.795, 14.145], [7.217, 4.537, 9.09], [10.431, 1.18, 10.579], [0.412, 2.685, 6.833], [1.203, 8.597, 7.48], [1.874, 0.763, 8.458], [1.94, 2.366, 6.417], [7.334, 5.966, 9.851], [8.081, 6.325, 11.239], [10.326, 4.081, 6.268], [7.068, 9.426, 5.964], [8.041, 10.284, 8.563], [0.317, 2.795, 8.462], [5.758, 8.178, 9.768], [1.834, 3.31, 11.938], [9.375, 7.399, 7.514], [2.1, 6.208, 7.063], [9.219, 7.242, 5.896], [4.06, 9.236, 6.223], [2.875, 1.327, 7.268], [1.136, 4.769, 11.911], [3.12, 4.274, 8.488], [8.546, 5.795, 5.571], [7.559, 3.504, 11.846], [5.408, 9.448, 11.924], [1.636, 7.568, 6.29], [7.522, 7.805, 11.684], [5.764, 4.244, 8.463], [7.54, 3.422, 10.229], [4.612, 2.659, 11.908], [8.265, 1.59, 6.399], [4.299, 8.191, 9.158], [0.788, 6.083, 11.047], [4.662, 2.984, 10.347], [7.531, 10.018, 10.116], [0.289, 7.352, 5.363], [3.415, 0.221, 6.224], [9.691, 6.329, 11.056], [3.077, 8.822, 9.937], [9.588, 9.929, 8.227], [7.745, 5.09, 12.277], [4.262, 1.141, 12.215], [9.74, 0.191, 13.051], [7.849, 1.303, 7.978], [10.303, 8.498, 8.277], [2.657, 5.803, 8.537], [1.389, 5.929, 9.549], [7.112, 9.356, 7.596], [8.732, 4.411, 6.39], [4.313, 8.902, 7.774], [8.168, 8.371, 5.362], [1.011, 1.767, 9.502], [2.394, 9.768, 11.993], [0.43, 8.597, 9.869], [4.19, 2.051, 7.914], [7.878, 3.098, 5.897], [4.292, 9.934, 19.477], [7.815, 3.231, 20.898], [0.842, 5.955, 20.935], [7.863, 9.888, 17.088], [0.797, 4.265, 24.637], [6.209, 3.454, 18.901], [4.298, 4.266, 24.637], [0.798, 9.514, 24.638], [9.55, 1.856, 22.628], [4.311, 0.729, 21.031], [4.357, 3.235, 20.669], [7.798, 9.513, 24.637], [7.569, 10.028, 18.985], [4.303, 4.671, 19.123], [6.04, 7.338, 20.452], [4.299, 9.514, 24.637], [2.543, 7.321, 20.424], [6.049, 9.831, 22.818], [6.046, 1.858, 22.628], [9.549, 9.831, 22.817], [5.9, 0.775, 18.958], [4.293, 8.481, 20.879], [0.807, 4.614, 19.093], [2.547, 8.364, 24.208], [4.295, 7.074, 24.575], [2.536, 6.001, 18.908], [9.549, 3.114, 24.21], [7.983, 8.391, 20.179], [4.299, 5.699, 23.107], [7.8, 4.265, 24.638], [7.801, 7.072, 24.578], [4.3, 1.824, 24.584], [9.576, 7.193, 20.539], [2.548, 4.583, 22.819], [9.523, 0.461, 19.089], [0.599, 8.418, 20.174], [9.549, 4.578, 22.815], [6.049, 3.114, 24.211], [9.549, 8.363, 24.209], [4.399, 4.598, 17.108], [0.798, 7.072, 24.581], [4.3, 0.452, 23.112], [2.542, 7.11, 22.624], [4.293, 5.99, 20.861], [0.799, 1.823, 24.583], [0.835, 4.498, 17.081], [7.814, 4.634, 19.475], [1.037, 10.076, 19.009], [2.55, 1.861, 22.629], [9.37, 3.367, 18.863], [9.533, 1.976, 20.479], [2.548, 3.116, 24.212], [0.864, 0.71, 20.916], [2.718, 8.766, 18.916], [2.545, 2.162, 20.508], [6.05, 4.582, 22.819], [6.049, 7.107, 22.626], [6.064, 2.1, 20.527], [7.778, 5.974, 21.032], [2.711, 0.808, 18.977], [7.719, 0.702, 20.918], [7.8, 0.449, 23.11], [0.798, 5.701, 23.108], [0.746, 10.141, 17.114], [6.166, 5.963, 19.001], [7.798, 1.822, 24.58], [0.8, 0.451, 23.111], [9.474, 5.916, 18.999], [7.801, 5.698, 23.108], [9.552, 7.107, 22.626], [6.048, 8.364, 24.207], [2.55, 9.835, 22.82], [9.473, 1.011, 16.581], [9.315, 4.309, 16.162], [2.586, 5.895, 16.274], [5.848, 8.73, 18.892], [6.101, 7.491, 16.23], [3.345, 3.488, 12.561], [0.721, 3.196, 20.614], [0.976, 8.828, 14.511], [2.501, 1.848, 15.962], [5.938, 2.961, 16.563], [7.053, 0.266, 14.121], [2.567, 3.497, 18.966]]}, "structure_after_r2SCAN": {"cell_angstrom": [10.5, 10.5, 30.0], "elements": "Si O Si O O O O O O Si O O O O Si Si O Si O Si O O O O Si O Si Si O O Si O O Si Si Si O O O Si O Si O O O Si Si Si Si O O O O O O O O O O O Si Si O O Si O O Si O O O O Hf O O O O O O O O O O O Hf Hf Hf O Hf O O O O O Hf Hf O O Hf O Hf O O O Hf O O O O Hf Hf O O Hf O O O O Hf Hf O O Hf Hf O O Hf O O Hf O O O Hf Hf O O O Hf O Hf O Hf O Tl Tl Tl O Cs O O Cs Cs Tl Cs O", "tags": "111010101100101011100001100001100000100110101101111001101110001000011100111121222112111212221112212122221211222122212111211211122111122112212222111111111111", "positions_angstrom": [[3.96, 10.081, 12.607], [2.014, 2.649, 10.444], [1.774, 8.724, 10.856], [9.895, 1.526, 6.291], [6.115, 3.036, 12.471], [2.95, 8.216, 5.568], [0.874, 2.331, 12.772], [3.954, 6.67, 8.993], [8.775, 2.563, 12.32], [10.054, 1.472, 12.19], [7.539, 0.433, 5.522], [5.524, 9.154, 5.493], [1.56, 7.347, 11.728], [8.316, 4.594, 7.934], [6.567, 8.929, 10.906], [4.426, 3.384, 8.816], [3.978, 9.723, 14.126], [7.217, 4.539, 9.09], [10.429, 1.19, 10.568], [0.412, 2.685, 6.833], [1.203, 8.597, 7.48], [1.874, 0.763, 8.458], [1.94, 2.366, 6.417], [7.329, 5.973, 9.839], [8.082, 6.33, 11.224], [10.326, 4.081, 6.268], [7.068, 9.426, 5.964], [8.041, 10.284, 8.563], [0.317, 2.795, 8.462], [5.758, 8.182, 9.763], [1.839, 3.312, 11.921], [9.375, 7.399, 7.514], [2.1, 6.208, 7.063], [9.219, 7.242, 5.896], [4.06, 9.236, 6.223], [2.875, 1.327, 7.268], [1.123, 4.762, 11.882], [3.12, 4.274, 8.488], [8.546, 5.795, 5.571], [7.57, 3.512, 11.841], [5.404, 9.486, 11.888], [1.636, 7.568, 6.29], [7.517, 7.807, 11.665], [5.764, 4.244, 8.463], [7.546, 3.429, 10.224], [4.617, 2.659, 11.906], [8.265, 1.59, 6.399], [4.299, 8.19, 9.159], [0.787, 6.088, 11.034], [4.671, 2.942, 10.334], [7.536, 10.018, 10.108], [0.289, 7.352, 5.363], [3.415, 0.221, 6.224], [9.69, 6.341, 11.034], [3.07, 8.814, 9.927], [9.588, 9.929, 8.227], [7.752, 5.1, 12.265], [4.245, 1.159, 12.275], [9.733, 0.188, 13.007], [7.849, 1.303, 7.978], [10.303, 8.498, 8.277], [2.657, 5.803, 8.537], [1.384, 5.935, 9.536], [7.112, 9.356, 7.596], [8.732, 4.411, 6.39], [4.313, 8.902, 7.774], [8.168, 8.371, 5.362], [1.014, 1.768, 9.501], [2.39, 9.792, 11.968], [0.428, 8.605, 9.865], [4.19, 2.051, 7.914], [7.878, 3.098, 5.897], [4.449, 10.079, 19.258], [7.967, 3.383, 20.668], [0.994, 6.108, 20.709], [8.067, 9.969, 16.89], [0.956, 4.42, 24.41], [6.352, 3.605, 18.676], [4.457, 4.42, 24.411], [0.957, 9.669, 24.411], [9.709, 2.011, 22.401], [4.475, 0.883, 20.802], [4.516, 3.388, 20.453], [7.957, 9.668, 24.41], [7.73, 10.166, 18.776], [4.461, 4.825, 18.928], [6.197, 7.49, 20.234], [4.458, 9.669, 24.411], [2.693, 7.481, 20.201], [6.208, 9.986, 22.591], [6.206, 2.013, 22.402], [9.708, 9.986, 22.59], [6.065, 0.915, 18.724], [4.446, 8.637, 20.661], [0.977, 4.769, 18.902], [2.706, 8.518, 23.982], [4.454, 7.228, 24.348], [2.685, 6.154, 18.692], [9.708, 3.269, 23.984], [8.141, 8.542, 19.973], [4.458, 5.854, 22.881], [7.959, 4.419, 24.412], [7.96, 7.227, 24.351], [4.459, 1.979, 24.358], [9.73, 7.338, 20.315], [2.707, 4.738, 22.592], [9.675, 0.624, 18.874], [0.744, 8.563, 19.937], [9.708, 4.733, 22.588], [6.208, 3.268, 23.984], [9.708, 8.518, 23.982], [4.549, 4.806, 16.898], [0.957, 7.227, 24.355], [4.459, 0.607, 22.885], [2.702, 7.264, 22.397], [4.45, 6.145, 20.631], [0.958, 1.978, 24.357], [0.974, 4.639, 16.882], [7.962, 4.783, 19.253], [1.194, 10.235, 18.808], [2.709, 2.016, 22.403], [9.533, 3.516, 18.645], [9.687, 2.133, 20.262], [2.707, 3.27, 23.986], [1.022, 0.86, 20.687], [2.869, 8.918, 18.696], [2.71, 2.309, 20.292], [6.209, 4.736, 22.593], [6.208, 7.262, 22.399], [6.218, 2.242, 20.296], [7.938, 6.12, 20.802], [2.869, 0.96, 18.762], [7.872, 0.85, 20.691], [7.959, 0.604, 22.884], [0.957, 5.856, 22.881], [0.904, 10.363, 16.913], [6.322, 6.117, 18.786], [7.957, 1.977, 24.353], [0.959, 0.606, 22.884], [9.631, 6.067, 18.767], [7.96, 5.853, 22.882], [9.711, 7.261, 22.399], [6.207, 8.519, 23.981], [2.708, 9.99, 22.594], [9.604, 1.183, 16.376], [9.396, 4.458, 16.156], [2.707, 6.07, 16.08], [6.008, 8.872, 18.682], [6.152, 7.567, 16.088], [3.354, 3.524, 12.522], [0.881, 3.347, 20.399], [0.93, 8.862, 14.5], [2.631, 2.068, 15.864], [6.102, 3.242, 16.29], [7.072, 0.272, 14.131], [2.728, 3.649, 18.748]]}, "run_times": ["melt and quench of 2 cells with the learned potential PET-MAD, 64 runs (156 atoms): 1,880 to 4,487 s each on 4 vCPUs (AMD EPYC, Intel Xeon).", "r²SCAN relaxation, 124 runs (156 atoms): 123 to 1,184 s each on 16 vCPUs (AMD EPYC, Intel Xeon).", "HSE06 single point, 4 runs (156 atoms): 455 to 1,571 s each on 16 vCPUs (AMD EPYC, Intel Xeon)."]}